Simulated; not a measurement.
{"formula": "Fr2MgF4", "space_group": "I4/mmm", "property": "band gap under pressure", "method": {"name": "r²SCAN, from cells of slightly less and more volume with the shape and atoms relaxed, at 0 K", "program": "dft", "known_error": "In our tests of r²SCAN on nine mostly stiff crystals without moments, the gap's dE/d ln V was on average 1.0 eV from the measured one and its dE/dP 7 meV per GPa, though a soft crystal's error per GPa can be many times that."}, "notes": ["The slopes leave out spin–orbit coupling, which can change them.", "The remaining notes are on the crystal's structure and ground state.", "Rough estimates, from structures that learned potentials relaxed, put some other structures of this formula higher, and DFT didn't calculate them.", "Nearly all the compounds of Fr from which the hull is built are copies of like elements' compounds, so a missing competing phase is likelier than usual.", "The gap of a halide in r²SCAN is typically 25 to 35% too narrow, by our tests.", "With spin–orbit coupling a gap in r²SCAN is usually too narrow, so it needn't be nearer the real one than the gap without."], "structure": {"cell": {"a": 4.232, "c": 15.275}, "sites": [["Fr", "4e", 0, 0, 0.3502], ["Mg", "2a", 0, 0, 0], ["F", "4c", 0, 0.5, 0], ["F", "4e", 0, 0, 0.128]], "relaxed_in": "r²SCAN", "starting_structure": "a guess, made by putting other elements into another crystal's structure, with its cell estimated from like compounds, by learned potentials and a fit to DFT's volumes"}, "values": {"gap_slope_with_pressure_meV_per_GPa": 199, "gap_slope_with_log_volume_eV": -6.21, "least_direct_gap_slope_with_log_volume_eV": -6.45, "hydrostatic_bulk_modulus_GPa": 31.3}, "ground_state": {"method": "r²SCAN", "program": "dft", "energy_above_hull_meV_per_atom": 4, "band_gap_eV": 6.47, "band_gap_with_spin_orbit_eV": 6.23, "magnetic_order": "none"}, "notes_on_the_results": {"notes": ["With 2% less and more volume (steps of 0.02 in ln V), and the shape and atoms relaxed, the pressure changes by +0.69 and −0.56 GPa, which is a bulk modulus of 31.3 GPa. Each 1% of volume changes a by 0.20% and c by 0.59%.", "The r²SCAN gap changes by +126 meV when squeezed and by −123 meV when stretched, so dE/d ln V is −6.21 eV and dE/dP is 198.5 meV per GPa.", "The least direct gap changes by +131 meV when squeezed and by −128 meV when stretched, so its dE/d ln V is −6.45 eV and its dE/dP is 206.2 meV per GPa."]}, "run_times": {"this_property": ["r²SCAN relaxation in a fixed cell, 7 runs (7 atoms, 400 k-points): from 20 s (1 step) to 65 s (5 steps) on 4 vCPUs (Intel Xeon), summing to 4.8 min.", "r²SCAN single point with band energies, 3 runs (7 atoms, 64 k-points, bands at 39 k-points): 11 to 12 s each on 4 vCPUs (Intel Xeon), summing to 35 s.", "Together these used 22 vCPU-minutes."]}}